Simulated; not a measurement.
{"formula": "Ca16PdAl12", "space_group": "Cm", "property": "magnetic ground state among collinear orders", "method": {"name": "r²SCAN", "program": "dft", "known_error": "On metals with no moment on V to Ni or in an f shell in our tests, it told rightly whether a magnet has a net moment or is an antiferromagnet in 4 of 7, gave moments to 7 of 18 that have no magnetic order, and made weak magnets' moments several times too large. Its competing phases and elements may have used any of our builds. Put on one zero, their energies agreed within 0.13 meV per atom in nine of ten, but about one magnetic run in fifty ended in another state."}, "notes": ["The moments are spins alone, and a site's is that within a sphere whose radius is about 0.4 of its atom's shortest bond.", "A label such as Ca4 counts that element's sites, in the structure's order.", "The polarisation is averaged over about 0.1 eV.", "r²SCAN can give a metal moments that are too large, or that the real one lacks, and can choose the wrong order."], "caution": "Some of these results are doubtful; see the notes after them.", "values": {"magnetic_order": "ferromagnetic", "kind_of_order_is_decided_in_this_method": false, "net_moment_μB_per_formula_unit": 0.59, "magnetisation_T": 0.009, "site_moments_μB": {"Ca4": 0.12, "Ca5": 0.03}, "spin_polarisation_at_fermi_level_percent": 8, "list_of_orders": [{"order": "parallel spins", "energy_meV_per_magnetic_atom": 0}, {"order": "no moments", "energy_meV_per_magnetic_atom": 103}]}, "structure": {"cell": {"a": 11.679, "b": 15.108, "c": 9.983, "beta": 116.41}, "sites": [["Ca", "2a", 0, 0, 0], ["Ca", "2a", 0.0394, 0, 0.6554], ["Ca", "2a", 0.283, 0, 0.2871], ["Ca", "2a", 0.6312, 0, 0.384], ["Ca", "4b", 0.0244, 0.3845, 0.995], ["Ca", "4b", 0.209, 0.1909, 0.6556], ["Ca", "4b", 0.3066, 0.3097, 0.9917], ["Ca", "4b", 0.3237, 0.3313, 0.4134], ["Ca", "4b", 0.4796, 0.1996, 0.2873], ["Ca", "4b", 0.4905, 0.1162, 0.6314], ["Pd", "2a", 0.2305, 0, 0.5418], ["Al", "2a", 0.7012, 0, 0.8773], ["Al", "2a", 0.8161, 0, 0.1891], ["Al", "4b", 0.0084, 0.1929, 0.8198], ["Al", "4b", 0.0495, 0.0921, 0.3281], ["Al", "4b", 0.1411, 0.1892, 0.1426], ["Al", "4b", 0.2401, 0.0968, 0.9792], ["Al", "4b", 0.2889, 0.4078, 0.6968]], "relaxed_in": "r²SCAN", "starting_structure": "a calculated one from the Alexandria database"}, "ground_state": {"method": "r²SCAN", "program": "dft", "energy_above_hull_meV_per_atom": 103}, "notes_on_the_results": {"notes": ["By their coarse meshes of k-points, the list's energies can be several meV off.", "The magnetic order is undecided, since no order with opposed spins was tried. The values are for parallel spins.", "This is the lowest state found from two collinear starts. The list's distances and energies, per magnetic atom, are from rougher runs with fewer k-points, on the structure relaxed from parallel spins. With the two compared states relaxed and with the full k-points, the best other state lies 87 meV per magnetic atom higher. Most of the moment lies outside the spheres of the atoms that count as magnetic, so these energies aren't couplings between those atoms' spins. The atoms that count as magnetic here are 6% of the Ca."]}}